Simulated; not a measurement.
{"formula": "Ta2NbW3Mo6", "space_group": "Immm", "property": "plasma frequency and Fermi velocity", "method": {"name": "r²SCAN", "program": "The DFT code and BoltzTraP2 26.3.1", "known_error": "In our tests on 28 metals, its plasma frequencies missed the measured ones by 13% in the median and were mostly too high, most of all in the magnets Fe and FeSn, at 1.7 and 2.6 times the measured."}, "notes": ["BoltzTraP2 interpolated the bands from 9786 irreducible k-points. The sums over the Fermi surface are at 300 K, without spin–orbit coupling. The plasma frequency is Drude's, unscreened. All electrons are taken to have one mean free path λ, which isn't calculated. Correlations that make electrons heavier are left out."], "values": {"plasma_frequency_eV": 7.05, "rms_fermi_velocity_1e5_m_per_s": 7.94, "resistivity_times_mean_free_path_1e-16_ohm_m2": 8.3, "lowest_plasma_frequency_eV": 6.96, "highest_plasma_frequency_eV": 7.16, "resistivity_times_mean_free_path_along_best_axis_1e-16_ohm_m2": 8.12, "resistivity_times_mean_free_path_along_worst_axis_1e-16_ohm_m2": 8.5}, "structure": {"cell": {"a": 4.505, "b": 6.377, "c": 13.514}, "sites": [["Ta", "4i", 0, 0, 0.3335], ["Nb", "2a", 0, 0, 0], ["W", "2d", 0.5, 0, 0.5], ["W", "4j", 0.5, 0, 0.1675], ["Mo", "4h", 0, 0.2506, 0.5], ["Mo", "8l", 0, 0.2497, 0.1665]], "relaxed_in": "r²SCAN", "starting_structure": "a calculated one from the Alexandria database"}, "ground_state": {"method": "r²SCAN", "program": "dft", "energy_above_hull_meV_per_atom": 3, "magnetic_order": "none"}, "notes_on_the_results": {"notes": ["The plasma frequency is 7.16 eV along b, 7.03 along c and 6.96 along a, with a root mean square of 7.05. On their own k-mesh, these sums have 0.49 states per eV and atom at the Fermi level.", "The resistivity times λ is 8.12 × 10⁻¹⁶ Ω m² along b, 8.30 along c and 8.50 along a, with a harmonic mean of 8.30."]}, "run_times": {"this_property": ["r²SCAN single point with band energies, 22 runs (12 atoms, 240 k-points): from 11 s (bands at 77 k-points) to 41 s (bands at 1,088 k-points) on 16 vCPUs (AMD EPYC), summing to 10 min.", "BoltzTraP2, band interpolation and Boltzmann transport, 4 runs (12 atoms, 9 bands): from 13 s (454 irreducible k-points) to 24 s (1,178 irreducible k-points) on 4 vCPUs (AMD EPYC), summing to 70 s.", "BoltzTraP2, band interpolation and Boltzmann transport, 2 runs (12 atoms, 9 bands): 48 s (3,306 irreducible k-points) and 5.9 min (9,786 irreducible k-points) on 32 vCPUs (Intel Xeon).", "Together these used 6.4 vCPU-hours."]}}